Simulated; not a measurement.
{"formula": "Y4SiPTe2", "space_group": "P2/m", "property": "optical response and colour of a metal", "method": {"name": "r²SCAN+rVV10", "program": "dft", "known_error": "In our tests on 21 metals, its reflectance near 633 nm missed the measured one by 4 percentage points in the median, but by 19 to 28 in copper, TiN and AuAl₂, and in an earlier test by 38 in VN."}, "notes": ["The spectrum is that of independent particles, without local fields or spin–orbit coupling. The free electrons' damping isn't calculated, but taken as 0.1 eV. The transitions between bands are smeared by 0.1 eV, and their lifetimes, which would smooth peaks and dips, are left out.", "A reflectance is a flat surface's at normal incidence, and the colour is that of its mirror reflection in daylight. They and ε are means over polarisations. The film is free-standing and has that mean ε, and the sunlight is AM1.5G. The sphere is far smaller than the wavelength, and a value for a range is a mean over photon energy.", "The lowest plasmon is taken as the first energy at which ε₁ rises through zero with an ε₂ under 2, or under 5 if that zero is sharp. The strongest peak of energy loss can lie far higher."], "values": {"unscreened_plasma_energy_of_free_electrons_eV": 3.41, "least_unscreened_plasma_energy_over_polarisations_eV": 2.83, "polarisation_of_plasmon_and_onset": "in the direction in which the crystal conducts best", "lowest_plasmon_eV": 0.97, "interband_onset_eV": null, "width_of_clear_window_above_plasmon_eV": 0.0, "reflectance_percent": {"450 nm": 32, "550 nm": 32, "633 nm": 35, "650 nm": 35}, "permittivity_at_633_nm": {"ε1": 6.9, "ε2": 9.3}, "interband_ε2": {"0.5 eV": 1.1, "0.75 eV": 0.41, "1 eV": 0.89, "1.25 eV": 2.8, "1.5 eV": 7.0, "2 eV": 9.0, "3 eV": 8.4, "5 eV": 9.8}, "colour_CIELAB": {"L*": 64, "a*": 3, "b*": 1, "C*": 3}, "sunlight_absorbed_by_an_opaque_piece_percent": 64, "daylight_through_a_10_nm_film_percent": 45, "width_of_hyperbolic_range_eV": 0.12, "absorption_of_a_small_sphere_in_water_um2_per_um3": {"400 to 700 nm": 13, "700 to 1350 nm": 6.3}, "mean_interband_ε2_from_800_to_2500_nm": 2.2}, "structure": {"cell": {"a": 7.217, "b": 4.167, "c": 7.437, "beta": 108.97}, "sites": [["Y", "2m", 0.2612, 0, 0.7856], ["Y", "2n", 0.2397, 0.5, 0.2172], ["Si", "1a", 0, 0, 0], ["P", "1e", 0.5, 0.5, 0], ["Te", "1f", 0, 0.5, 0.5], ["Te", "1g", 0.5, 0, 0.5]], "relaxed_in": "r²SCAN+rVV10", "starting_structure": "a calculated one from the Alexandria database"}, "ground_state": {"method": "r²SCAN+rVV10", "program": "dft", "energy_above_hull_meV_per_atom": 1, "magnetic_order": "none"}, "notes_on_the_results": {"notes": ["The free electrons' plasma energy is 3.41 eV (3.7 along b, 3.6 along a and 2.8 perpendicular to the ab plane). The plasmon is given for light polarised in the direction in which the crystal conducts best. With the transitions between bands, the lowest plasmon lies at 0.97 eV, where that polarisation's ε₁ rises through zero and ε₂, with the free electrons' part, is 3.1. With such a loss a zero counts only if its width is under a fifth of its energy, and this one's width is 0.17 eV, which depends on the assumed damping.", "Up to 8 eV, the mean ε₂ of the transitions between bands has local peaks of 9.4 at 1.8 eV and 10 at 4.8 eV. For light polarised in the direction in which the crystal conducts best, the ε₂ of the transitions between bands is already over 1 at 0.3 eV, the lowest energy that is looked at, so no onset is given. But it falls under 1 higher up. Counting only energies below 5 eV, it stays there longest from 0.45 eV, and that stretch ends at 0.90 eV. It is over 1 at the plasmon, so no clear window, in which it would stay under 1, opens there.", "At 633 nm, depending on the polarisation, the reflectance runs from 33 to 37%, a contrast of 3 points by the unrounded values.", "Between 0.5 and 5 eV, a small sphere of it in water absorbs with its most prominent peak at 0.92 eV, where its cross-section for each volume is 24 μm² per μm³ and ε is −3.6 + 2.1i for the polarisation that absorbs most. By 5 eV that cross-section has risen further, to 40. The sphere's plasmon needs ε₁ near −3.5 and a small ε₂.", "From 0.84 eV to 0.96 eV the crystal is hyperbolic: ε₁ is negative for one polarisation and positive for another, and in both larger in size than ε₂. The loss matters least at 0.88 eV, where ε is −5.3 + 2.4i along a and 2.9 + 1.4i perpendicular to the ab plane. Its lower end is set by the positive ε₁, and just beyond it ε is 1.3 + 1.6i perpendicular to the ab plane. Its upper end is set by the negative ε₁, and just beyond it ε is −1.6 + 1.9i along a."]}, "run_times": {"this_property": ["r²SCAN+rVV10 single point with independent-particle optics (8 atoms, 288 k-points, 144-point k-mesh for the optics, 123 bands, k·p interpolation between the k-points): 33 s on 16 vCPUs (AMD EPYC)."]}}